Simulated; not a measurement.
{"formula": "Sc5Ag", "space_group": "Cm", "property": "altermagnetism and spin splitting", "method": {"name": "r²SCAN", "program": "dft", "known_error": "Its classing of a given order agreed with a second analysis for all 137 antiferromagnets in our tests, so it is as sure as the calculated order and structure."}, "caution": "The crystal's structure or ground state is in some doubt; see the notes after the results.", "structure": {"cell": {"a": 11.297, "b": 3.451, "c": 7.673, "beta": 111.21}, "sites": [["Sc", "2a", 0, 0, 0], ["Sc", "2a", -0.0232, 0, 0.5446], ["Sc", "2a", 0.2923, 0, 0.7092], ["Sc", "2a", 0.319, 0, 0.1693], ["Sc", "2a", 0.6422, 0, 0.3507], ["Ag", "2a", 0.6463, 0, 0.8566]], "relaxed_in": "r²SCAN", "starting_structure": "a calculated one from the Alexandria database"}, "values": {"is_altermagnet": false, "largest_spin_moment_within_a_sphere_μB": 0.41}, "ground_state": {"method": "r²SCAN", "program": "dft", "energy_above_hull_meV_per_atom": 62, "magnetic_order": "antiferromagnetic"}, "notes_on_the_results": {"notes": ["In the calculated order, spins are opposed in all of the Sc2–Sc3 pairs at 3.29 Å and in none at 3.32 Å. An element's sites are numbered as they come in the structure. The real crystal's pattern can be another.", "It isn't an altermagnet, since a translation takes one spin's atoms to the other's, which makes the two spins' bands the same at every k-point. None of the orders that were searched is one.", "The remaining notes are on the crystal's structure and ground state.", "The crystal's relaxation moved far from the starting structure.", "Another structure of this formula, one from Alexandria in space group P4/mmm, lies 11 meV per atom below the crystal.", "DFT often gives a metal weak moments that the real one lacks, so this one's may not be real."]}}